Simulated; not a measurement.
{"formula": "CoInZrS3", "space_group": "Cmcm", "property": "Bader charges", "method": {"name": "r²SCAN, with Bader's analysis of the density", "program": "our DFT code", "known_error": "In our tests on over 100 crystals, our DFT code's and VASP's mean charges of an element differed by 0.01 e in the median, and by about 0.3 e at most, in perchlorates, where our DFT code's match a calculation with all the electrons."}, "notes": ["A Bader charge is not an oxidation state: in a salt it's usually smaller, and in an alloy it also counts how the atoms share the space.", "Our own script averages the atoms' charges, and gives any maximum of the density on a bond between two like atoms of a non-metal or metalloid to those atoms.", "The remaining notes are on the crystal's structure and ground state.", "r²SCAN's large moments can open a gap in a chalcogenide or pnictide of Fe, Co or Ni that is really a metal, as FeSe is, though a real gap may also be over twice as wide.", "r²SCAN can choose the wrong magnetic order, or give one to a crystal that really has none.", "r²SCAN puts the magnetic metals Cr, Fe and Co too low in energy beside many of their compounds, so this crystal's energy above the hull may be too high."], "values": {"mean_charges_e": {"Co": 0.6, "In": 0.77, "Zr": 2.08, "S": -1.15}, "mean_basin_volumes_Å3": {"Co": 12.3, "In": 25.8, "Zr": 12.5, "S": 25.1}}, "structure": {"cell": {"a": 3.66, "b": 14.034, "c": 9.805}, "sites": [["Co", "4c", 0, 0.4535, 0.25], ["In", "4c", 0, 0.7319, 0.25], ["Zr", "4a", 0, 0, 0], ["S", "4c", 0, 0.0576, 0.25], ["S", "8f", 0, 0.3741, 0.0498]], "relaxed_in": "r²SCAN", "starting_structure": "a calculated one from the Open Quantum Materials Database"}, "ground_state": {"method": "r²SCAN", "program": "our DFT code", "energy_above_hull_meV_per_atom": 50, "magnetic_order": "antiferromagnetic"}, "run_times": {"this_property": ["Our DFT code, r²SCAN single point with Bader charges (24 atoms, 90 k-points, spin-polarised): 50 s on 16 vCPUs (AMD EPYC)."]}}